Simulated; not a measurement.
{"formula": "ZnCr2O4", "space_group": "Fd-3m", "property": "the elastic constants, and the bulk, shear and Young's moduli", "method": {"name": "small strains, starting from the crystal as relaxed in PBE", "program": "our DFT code", "run_in": "PBE", "as_run": ["Our DFT code strained the relaxed crystal, in PBE."], "in_general": "The cell is strained slightly along each independent direction, its atoms are relaxed, and the elastic constants are read from the stresses, in the ground state's own method and magnetic order. The moduli are Hill's means for a dense polycrystal at 0 K. They say how a perfect crystal gives at first, and nothing of when it yields or breaks. Our DFT code, VASP or ABINIT gives the forces and stresses, and our own scripts fit the constants to them. Outside our DFT code they also relax the atoms, and they correct VASP's stress for its cutoff."}, "notes": ["Our DFT code strained the relaxed crystal, in PBE."], "values": {"bulk_modulus_in_GPa": 178, "shear_modulus_in_GPa": 65, "Young's_modulus_in_GPa": 174}, "structure": {"origin_choice": 2, "cell": {"a": 8.381}, "sites": [["Zn", "8a", 0.125, 0.125, 0.125], ["Cr", "16d", 0.5, 0.5, 0.5], ["O", "32e", 0.2615, 0.2615, 0.2615]], "relaxed_in": "PBE", "starting_structure": "a measured one from the Crystallography Open Database"}, "notes_on_the_results": {"notes": ["Elastic constants in GPa (atoms relaxed under strains of about 1%, averaged over magnetic domains): C₁₁ = 250, C₁₂ = 141, C₄₄ = 73.3.", "A polycrystal, by Hill's mean: bulk modulus 178 GPa, shear modulus 64.9 GPa, Young's modulus 174 GPa, Poisson's ratio 0.34."]}, "run_times": {"this_calculation": ["Our DFT code, PBE relaxation in a fixed cell for the elastic constants, 5 runs (28 atoms, 64 k-points, spin-polarised): from 72 s (3 steps) to 4.3 min (5 steps) on 16 vCPUs (Intel Xeon), summing to 14 min."]}}